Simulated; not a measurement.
{"formula": "AcRh3Sn2", "space_group": "P6/mmm", "property": "orbital make-up of the electronic states", "method": {"name": "r²SCAN, with Löwdin's projections of the states", "program": "our DFT code", "known_error": "In our tests on 61 crystals, our DFT code and VASP agreed within 0.05 eV on a centre and 1 point on a share nine times in ten, but another choice of orbitals often changes a share by 10 to 60% of itself, and typically moves a centre by 0.1 eV, or by 0.3 for an early metal's d and 0.7 for a metal's p."}, "notes": ["Our DFT code projects the states on free atoms' orbitals, made orthogonal by Löwdin's method, and our own script averages over energy, so counts and shares are approximate.", "A shell's centre is the mean energy of the middle 80% of its filled states, over all its element's atoms, and its marks are the means around their 10% and 90% points. Its count includes its share of the bonds, so a formally empty shell has one too.", "Energies are from the Fermi level, and states are counted down to −12 eV, or −17 for Ac 6d, Sn 5s and Sn 5p. A shell may have gaps between its marks, so its centre is a mean and needn't be a level. Weight in a distant band can pull a mark far out, and the centre too.", "Densities of states are of both spins, and are converged to about 5%, except beside narrow peaks and in dips. Those at the Fermi level are averaged over about 0.1 eV, so beside a steep edge they take in its tail.", "The rest of the states lies in shells that aren't named, such as most elements' outer s, or in no orbital, as between the atoms. Most metals' empty p shells aren't projected on, so their neighbours' counts and shares take in part of that weight.", "The d shell of Ac is wide enough to take in part of the neighbours' states, so its weight in the filled states and at the Fermi level can be too high.", "The f shell of Ac is empty in the free atom, so its count is mixed in from other states, and its weight in the filled states and at the Fermi level depends much on the projection.", "These states are calculated without spin–orbit coupling, which would split Sn 5p."], "structure": {"cell": {"a": 5.945, "c": 4.049}, "sites": [["Ac", "1a", 0, 0, 0], ["Rh", "3g", 0.5, 0, 0.5], ["Sn", "2c", "1/3", "2/3", 0]], "relaxed_in": "r²SCAN", "starting_structure": "a calculated one from the Alexandria database"}, "values": {"filled_shells": {"Ac 6d": {"electrons_per_atom": 2.1, "centre_eV": -3.05, "lower_mark_eV": -7.9, "upper_mark_eV": -0.7}, "Ac 5f": {"electrons_per_atom": 0.5, "centre_eV": -2.92, "lower_mark_eV": -7.4, "upper_mark_eV": -0.7}, "Rh 4d": {"electrons_per_atom": 8.4, "centre_eV": -2.4, "lower_mark_eV": -4.2, "upper_mark_eV": -1.1}, "Sn 5s": {"electrons_per_atom": 1.2, "centre_eV": -8.35, "lower_mark_eV": -9.7, "upper_mark_eV": -4.6}, "Sn 5p": {"electrons_per_atom": 2.6, "centre_eV": -3.65, "lower_mark_eV": -6.4, "upper_mark_eV": -0.9}}, "states_at_the_fermi_level_per_eV_per_atom": 0.34, "mean_states_per_eV_per_atom_in_ranges_from_the_fermi_level": {"−1.5 to 0 eV": 0.8, "−0.3 to 0 eV": 0.4, "0 to 0.3 eV": 0.28, "0 to 1.5 eV": 0.63}, "shares_at_the_fermi_level_percent": {"Rh 4d": 37, "Sn 5p": 26, "Ac 6d": 21, "Sn 5s": 4, "Ac 5f": 2, "the rest": 10}, "states_at_the_fermi_level_per_eV_per_atom_of_its_element": {"Ac 6d": 0.42, "Ac 5f": 0.042, "Rh 4d": 0.25, "Sn 5s": 0.042, "Sn 5p": 0.26}}, "ground_state": {"method": "r²SCAN", "program": "our DFT code", "energy_above_hull_meV_per_atom": 0, "magnetic_order": "none"}, "notes_on_the_results": {"notes": ["Within 1.5 eV of the Fermi level the density of states, per eV and atom and averaged over about 0.1 eV, is highest (2.11) at the lower end of that range. Within 1.5 eV of the Fermi level it is lowest (0.27) at +0.20 eV."]}, "run_times": {"this_property": ["Our DFT code, r²SCAN single point with density of states (6 atoms, 441 k-points, 2,704-point k-mesh for the density of states): 70 s on 4 vCPUs (Intel Xeon)."]}}